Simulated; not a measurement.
{"formula": "V2Ga5", "space_group": "P4/mbm", "property": "electric field gradients and quadrupole couplings", "method": {"name": "r²SCAN", "program": "dft", "known_error": "In our tests on 74 crystals, none a known magnet or with a U, 83 quadrupole couplings lay typically 10% from the measured ones, but small ones can be far off, and in four salts with nearly degenerate d orbitals Fe's Mössbauer splittings were mostly 1.6 to 3 times too large."}, "notes": ["The gradients are for atoms at rest. Vzz is the tensor's principal value of largest size. A coupling is the size of eQVzz/h, for the isotope's tabulated quadrupole moment Q (Stone, IAEA, INDC(NDS)-0833, 2021). A site's number counts its element's sites in the structure's order.", "The gradients are those of the magnetic state, whose order, uneven filling of the orbitals or slight distortion can give a site a gradient or an asymmetry that the structure's symmetry forbids. Where it makes a site's atoms differ, the largest is given. An NQR line leaves out the hyperfine field of that order, which would split it."], "caution": "Some of these results are doubtful; see the notes after them.", "values": {"sites": {"V": {"Vzz_1e21_V_per_m2": -2.92, "asymmetry": 0.69, "isotope": "51V", "quadrupole_coupling_size_MHz": 3.67, "highest_NQR_line_MHz": 0.746}, "Ga1": {"Vzz_1e21_V_per_m2": -9.24, "asymmetry": 0.96, "Vzz_axis": "at right angles to c", "isotope": "69Ga", "quadrupole_coupling_size_MHz": 38.2, "highest_NQR_line_MHz": 21.8}, "Ga2": {"Vzz_1e21_V_per_m2": 7.04, "asymmetry": 0.95, "Vzz_axis": "at right angles to c", "isotope": "69Ga", "quadrupole_coupling_size_MHz": 29.1, "highest_NQR_line_MHz": 16.6}}}, "structure": {"cell": {"a": 8.952, "c": 2.699}, "sites": [["V", "4g", 0.1797, 0.6797, 0], ["Ga", "2c", 0, 0.5, 0.5], ["Ga", "8j", 0.06, 0.2038, 0.5]], "relaxed_in": "r²SCAN", "starting_structure": "a measured one from the Crystallography Open Database"}, "ground_state": {"method": "r²SCAN", "program": "dft", "energy_above_hull_meV_per_atom": 0, "magnetic_order": "antiferromagnetic"}, "notes_on_the_results": {"notes": ["By Löwdin's projections, Ga1's p orbital along the axis of Vzz holds 0.88 electrons, and the two across it 0.67 each on average; Ga2's p orbital along the axis of Vzz holds 0.63 electrons, and the two across it 0.79 each on average. These counts move charge from anions to cations, so they compare only between sites with like neighbours, and to about 0.03 electron. In our tests such counts followed large changes of a gradient, but not always those of about 10%.", "At V, a coarser mesh of k-points may change the gradient by up to a quarter, or by 0.04 × 10²¹ V/m² where it is small.", "Where the asymmetry is near 1, Vzz's sign and axis say little.", "The remaining notes are on the crystal's structure and ground state.", "Only some starts reach its moments, and DFT often gives such a metal moments that the real one lacks, so this one's may not be real."]}, "run_times": {"this_property": ["r²SCAN single point with electric field gradients, 2 runs (28 atoms, spin-polarised): 27 s (128 k-points) and 32 s (250 k-points) on 16 vCPUs (AMD EPYC).", "r²SCAN single point (28 atoms, 192 k-points, spin-polarised): 47 s on 16 vCPUs (AMD EPYC).", "Together these used 28 vCPU-minutes."]}}